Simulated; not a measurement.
{"case": "Cu as an interstitial at the interface of In₀.₂₅Ga₀.₇₅N on GaN(0001)", "method": "The results below are calculated by density functional theory, and not measured. Each follows the name of its functional. The learned potential PET-MAD relaxed 75 starting structures. From its lowest, the roomiest holes and displacements of the best, r²SCAN in our DFT code (PAW, 500 eV, Gaussian smearing of 0.1 eV) relaxed 30 to 0.02 eV/Å on a shifted 4×4 k-mesh, and gave the listed sites' values on 10×10. The cell keeps the clean superlattice's size. HSE06, also in our DFT code, ran on the whole cell at r²SCAN's structures. Its value is its difference from r²SCAN on 4×4, added to r²SCAN's. Taking that on 3×3 instead moves the energies and shifts that are given by up to 0.01 eV. Band edges are the bulk crystal's in the same functional, placed in the cell by the potential at its atoms. For the lower density, only each region's lowest site, and any undistorted rival of a distorted one, were relaxed again by r²SCAN in a wider cell, with spin where they had it and values on 5×5. The meshes leave a change of under about 0.03 eV between the densities unresolved. A site has spin only where a moment is given. Nothing has spin–orbit coupling.", "check_against_measurements": "Eight partition energies, of B, P and As between Si or Ge and SiGe and of Be and Zn at junctions on GaAs and InP, were compared with values worked out from measured concentrations, after scaling to the measured alloy where that differed. r²SCAN had the preferred side right in all eight and missed them by 0.05 eV (root mean square), and HSE06 by 0.07 eV, against 0.12 eV for guessing no preference. Arsenic was tested only against Ge, and the values on Si are means over two ordered alloys, of which that with 25% Ge gave P no preference. No measurement tested the segregation energies to the interface itself, the shifts, the offsets, any interstitial, any other dopant or host, or any other sort of junction.", "numerical_checks": "In 13 cases at such junctions, r²SCAN single points in VASP came within 0.02 eV of our DFT code's for one segregation energy each and any shift, and a finer k-mesh moved those by up to 0.02 eV. A longer search found no lower site for that energy. In eight more, with Li, Na, Cu, Br, Tl, Pb, Sc and Cd, r²SCAN in VASP came within 0.03 eV.", "limits": "This is one ordered interface at 0 K, with one dopant atom in each cell. It has no steps, dislocations, vacancies, clusters or second phases, which can dominate a real sample, and nothing tests whether so much of the dopant would dissolve.", "interface": "Calculated figures here are r²SCAN's, unless another method is named. The cell is a coherent (0001) superlattice of 23 Å of GaN and 24 Å of In₀.₂₅Ga₀.₇₅N, in the wurtzite structure, at r²SCAN's lattice constant of GaN (a = 3.183 Å). The In₀.₂₅Ga₀.₇₅N is compressed by 2.8% in the plane. The In₀.₂₅Ga₀.₇₅N is an ordered stand-in for the random alloy, in which every N has one In and three Ga neighbours. The two interfaces have opposite polarisation charges, and the doped one, in the cell's middle, has the In₀.₂₅Ga₀.₇₅N on the Ga-polar face. In the clean cell no carriers screen those charges, so an electron's energy changes by +0.24 eV/nm upwards through the GaN and by −0.24 through the In₀.₂₅Ga₀.₇₅N. These fields depend on the layers' thicknesses, and a dopant's carriers can screen them. The atoms and the period were relaxed in r²SCAN from the ideal lattice's sites. No intermixed or stepped interface was tried, and there are no dislocations.", "definitions": "The segregation energy is that of the cell with Cu on the lowest site found at the interface, less that with it on the lowest found in one side's interior, both as an interstitial. It is negative where the dopant prefers the interface, which reaches from about 2.6 Å under the boundary to 2.7 Å over it. The boundary is the height at which GaN, below, meets In₀.₂₅Ga₀.₇₅N. The energies in sites count from that lowest site at the interface. Every cell is neutral and has one dopant, so in an interior too the dopants form a sheet. Its carriers can pass to the other side, 1 to 2 nm away, so that reference isn't a bulk crystal's at a set Fermi level. The shift is the rise that the dopant gives to the bands of In₀.₂₅Ga₀.₇₅N against those of GaN, from the electrostatic potential at each side's deep atoms, followed along its slope to the boundary. Only one of the cell's two interfaces is doped. An offset is the edge of In₀.₂₅Ga₀.₇₅N less that of GaN. It wasn't tried in place of N, Ga or In, where it may lie lower.", "warnings": ["Some of these results are doubtful; see the notes after them."], "dopant_density_in_1e14_per_cm2": 2.85, "segregation_energy_eV": {"from the interior of GaN": {"r2SCAN": -0.47, "HSE06": -0.44}, "from the interior of In₀.₂₅Ga₀.₇₅N": {"r2SCAN": 0.03, "HSE06": 0.05}}, "band_offset_shift_eV": {"r2SCAN": null, "HSE06": null}, "lowest_site_at_the_interface": {"relaxed_in": "r2SCAN", "place": "the interface", "sort": "as an interstitial", "height_over_the_boundary_A": 3.1, "neighbours": "3 N at 1.99 to 2.07 Å"}, "partition_energy_eV": {"inside In₀.₂₅Ga₀.₇₅N less inside GaN": {"r2SCAN": -0.5, "HSE06": -0.48}}, "band_offsets_eV": {"r2SCAN": {"clean": {"valence": 0.21, "conduction": -0.57}}, "HSE06": {"clean": {"valence": 0.21, "conduction": -0.6}}}, "at_a_lower_density_in_r2SCAN": {"dopant_density_in_1e14_per_cm2": 0.95, "segregation_energy_eV": {"from the interior of GaN": -0.38, "from the interior of In₀.₂₅Ga₀.₇₅N": -0.01}, "band_offset_shift_eV": null, "neighbours_at_the_interface": "3 N at 1.98 to 2.04 Å"}, "sites": [{"relaxed_in": "r2SCAN", "place": "the interior of GaN", "sort": "as an interstitial", "height_over_the_boundary_A": -12.6, "neighbours": "3 N at 2.00 Å", "counts_as_the_interface": false, "energy_eV": {"r2SCAN": 0.48}}, {"relaxed_in": "r2SCAN", "place": "the interior of GaN", "sort": "as an interstitial", "height_over_the_boundary_A": -10.0, "neighbours": "3 N at 2.00 Å", "counts_as_the_interface": false, "energy_eV": {"r2SCAN": 0.47, "HSE06": 0.44}}, {"relaxed_in": "r2SCAN", "place": "the interface", "sort": "as an interstitial", "height_over_the_boundary_A": -2.2, "neighbours": "3 N at 1.98 to 1.99 Å", "counts_as_the_interface": true, "energy_eV": {"r2SCAN": 0.3}, "band_offset_shift_eV": {"r2SCAN": null}}, {"relaxed_in": "r2SCAN", "place": "the interface", "sort": "as an interstitial", "height_over_the_boundary_A": 0.4, "neighbours": "3 N at 2.00 to 2.01 Å", "counts_as_the_interface": true, "energy_eV": {"r2SCAN": 0.15, "HSE06": 0.12}, "band_offset_shift_eV": {"r2SCAN": null, "HSE06": null}}, {"relaxed_in": "r2SCAN", "place": "the interface", "sort": "as an interstitial", "height_over_the_boundary_A": 2.8, "neighbours": "3 N at 1.96 Å", "counts_as_the_interface": true, "energy_eV": {"r2SCAN": 0.19}, "band_offset_shift_eV": {"r2SCAN": null}}, {"relaxed_in": "r2SCAN", "place": "the interface", "sort": "as an interstitial", "height_over_the_boundary_A": 3.1, "neighbours": "3 N at 1.99 to 2.07 Å", "counts_as_the_interface": true, "energy_eV": {"r2SCAN": 0.0, "HSE06": 0.0}, "band_offset_shift_eV": {"r2SCAN": null, "HSE06": null}}, {"relaxed_in": "r2SCAN", "place": "the interior of In₀.₂₅Ga₀.₇₅N", "sort": "as an interstitial", "height_over_the_boundary_A": 11.1, "neighbours": "3 N at 2.01 to 2.04 Å", "counts_as_the_interface": false, "energy_eV": {"r2SCAN": -0.03, "HSE06": -0.05}}], "change_in_an_electrons_potential_energy": {"about": "In r²SCAN, with the dopant on that lowest site: the median over the other atoms in slices of 4 Å, against the deep atoms of GaN.", "height_over_the_boundary_A": [-22, -18, -14, -10, -6, -2, 2, 6, 10, 14, 18, 22], "eV": [0.27, 0.19, 0.09, -0.04, -0.21, -0.45, -0.81, -0.52, -0.14, 0.15, 0.25, 0.3]}, "why_null": ["For r²SCAN's shift, HSE06's shift, the lower density's shift and a shift in sites: the doped cell has a partly filled band or bent bands, so that the shift depends on where it's read."], "structures": {"about": "Cartesian positions in Å, both relaxed in r²SCAN. The doped one has the lowest site at the interface, and began from PET-MAD's relaxed structure. Atoms count from 1.", "cell": [[6.3656, 0.0, 0.0], [-3.1828, 5.5127, 0.0], [0.0, 0.0, 47.6252]], "boundary_z": 23.07, "clean": ["N 0.000 1.827 0.677", "N -1.602 4.600 0.676", "N 3.183 1.838 0.812", "N 1.601 4.600 0.677", "Ga 1.579 0.912 1.369", "Ga 4.786 0.912 1.369", "Ga 0.000 3.675 1.312", "Ga 3.182 3.690 1.369", "N 1.584 0.915 3.312", "N 4.781 0.915 3.312", "N 0.000 3.676 3.276", "N 3.182 3.684 3.312", "Ga 0.000 1.843 3.950", "Ga -1.588 4.592 3.950", "Ga 3.183 1.838 3.939", "Ga 1.587 4.592 3.950", "N 0.000 1.841 5.897", "N -1.589 4.593 5.897", "N 3.182 1.838 5.890", "N 1.588 4.593 5.897", "Ga 1.592 0.920 6.538", "Ga 4.773 0.920 6.538", "Ga -0.001 3.676 6.546", "Ga 3.182 3.675 6.538", "N 1.591 0.919 8.487", "N 4.774 0.919 8.487", "N -0.001 3.676 8.492", "N 3.182 3.676 8.487", "Ga 0.000 1.838 9.133", "Ga -1.593 4.595 9.133", "Ga 3.182 1.838 9.132", "Ga 1.591 4.595 9.133", "N -0.001 1.838 11.081", "N -1.592 4.595 11.081", "N 3.182 1.838 11.080", "N 1.591 4.595 11.081", "Ga 1.591 0.919 11.726", "Ga 4.773 0.919 11.726", "Ga -0.001 3.676 11.726", "Ga 3.182 3.675 11.726", "N 1.591 0.919 13.674", "N 4.773 0.919 13.674", "N -0.001 3.676 13.675", "N 3.182 3.675 13.674", "Ga -0.001 1.837 14.319", "Ga -1.593 4.595 14.319", "Ga 3.182 1.838 14.320", "Ga 1.591 4.595 14.319", "N -0.002 1.837 16.267", "N -1.594 4.595 16.267", "N 3.181 1.838 16.268", "N 1.591 4.595 16.267", "Ga 1.590 0.919 16.914", "Ga 4.772 0.919 16.914", "Ga -0.002 3.676 16.907", "Ga 3.181 3.675 16.914", "N 1.590 0.919 18.863", "N 4.772 0.919 18.864", "N -0.002 3.675 18.853", "N 3.181 3.675 18.863", "Ga -0.002 1.843 19.503", "Ga -1.589 4.592 19.503", "Ga 3.181 1.838 19.513", "Ga 1.585 4.592 19.504", "N -0.002 1.847 21.450", "N -1.586 4.589 21.450", "N 3.181 1.838 21.468", "N 1.581 4.589 21.450", "Ga 1.579 0.913 22.090", "Ga 4.782 0.913 22.090", "Ga -0.002 3.675 22.125", "Ga 3.181 3.687 22.090", "N 1.507 0.871 24.020", "N 4.854 0.871 24.020", "N -0.002 3.675 24.101", "N 3.180 3.769 24.020", "Ga -0.002 1.816 24.722", "Ga -1.612 4.604 24.722", "In 3.181 1.837 24.815", "Ga 1.608 4.604 24.722", "N -0.002 1.739 26.676", "N -1.678 4.642 26.676", "N 3.181 1.837 26.949", "N 1.674 4.642 26.676", "Ga 1.552 0.896 27.436", "Ga 4.810 0.896 27.436", "In -0.002 3.674 27.480", "Ga 3.181 3.719 27.436", "N 1.494 0.863 29.384", "N 4.869 0.863 29.384", "N -0.001 3.674 29.625", "N 3.182 3.785 29.384", "Ga -0.001 1.798 30.142", "Ga -1.627 4.613 30.142", "In 3.182 1.837 30.155", "Ga 1.625 4.613 30.143", "N -0.001 1.730 32.087", "N -1.685 4.647 32.087", "N 3.182 1.837 32.310", "N 1.684 4.647 32.087", "Ga 1.559 0.900 32.838", "Ga 4.805 0.900 32.838", "In -0.001 3.675 32.864", "Ga 3.182 3.711 32.838", "N 1.499 0.866 34.784", "N 4.866 0.866 34.784", "N 0.000 3.675 35.015", "N 3.182 3.782 34.784", "Ga 0.000 1.800 35.537", "Ga -1.625 4.613 35.536", "In 3.183 1.838 35.562", "Ga 1.624 4.613 35.536", "N 0.000 1.731 37.482", "N -1.685 4.648 37.482", "N 3.183 1.838 37.712", "N 1.684 4.648 37.482", "Ga 1.559 0.901 38.235", "Ga 4.806 0.901 38.235", "In 0.000 3.676 38.259", "Ga 3.182 3.713 38.235", "N 1.500 0.867 40.180", "N 4.865 0.867 40.180", "N 0.000 3.676 40.410", "N 3.183 3.781 40.180", "Ga 0.000 1.800 40.930", "Ga -1.625 4.614 40.930", "In 3.183 1.839 40.966", "Ga 1.625 4.614 40.930", "N 0.000 1.730 42.874", "N -1.685 4.649 42.874", "N 3.183 1.838 43.121", "N 1.685 4.649 42.874", "Ga 1.553 0.898 43.634", "Ga 4.812 0.898 43.634", "In 0.000 3.676 43.645", "Ga 3.183 3.720 43.634", "N 1.487 0.859 45.581", "N 4.878 0.859 45.581", "N 0.000 3.676 45.788", "N 3.183 3.797 45.581", "Ga 0.000 1.813 46.339", "Ga -1.613 4.607 46.339", "In 3.183 1.838 46.310", "Ga 1.613 4.607 46.339"], "doped": ["N -0.001 1.828 0.699", "N -1.602 4.602 0.699", "N 3.182 1.840 0.833", "N 1.601 4.602 0.699", "Ga 1.579 0.915 1.378", "Ga 4.785 0.914 1.378", "Ga -0.001 3.678 1.321", "Ga 3.182 3.692 1.378", "N 1.584 0.920 3.321", "N 4.780 0.921 3.321", "N -0.001 3.681 3.285", "N 3.182 3.689 3.321", "Ga -0.001 1.849 3.944", "Ga -1.588 4.597 3.944", "Ga 3.182 1.843 3.933", "Ga 1.586 4.597 3.944", "N -0.001 1.849 5.892", "N -1.590 4.601 5.892", "N 3.182 1.846 5.885", "N 1.588 4.601 5.892", "Ga 1.591 0.928 6.517", "Ga 4.772 0.928 6.517", "Ga -0.001 3.684 6.525", "Ga 3.182 3.683 6.517", "N 1.590 0.930 8.467", "N 4.773 0.930 8.467", "N -0.001 3.687 8.472", "N 3.182 3.686 8.467", "Ga -0.001 1.848 9.096", "Ga -1.593 4.606 9.096", "Ga 3.182 1.849 9.095", "Ga 1.591 4.606 9.096", "N -0.001 1.851 11.046", "N -1.593 4.608 11.046", "N 3.182 1.851 11.045", "N 1.591 4.608 11.046", "Ga 1.590 0.933 11.673", "Ga 4.773 0.933 11.673", "Ga -0.001 3.689 11.673", "Ga 3.182 3.689 11.673", "N 1.591 0.935 13.624", "N 4.773 0.935 13.624", "N -0.001 3.692 13.624", "N 3.182 3.691 13.623", "Ga -0.001 1.854 14.250", "Ga -1.593 4.611 14.250", "Ga 3.182 1.855 14.250", "Ga 1.591 4.611 14.250", "N -0.001 1.855 16.201", "N -1.594 4.613 16.201", "N 3.182 1.858 16.202", "N 1.592 4.613 16.201", "Ga 1.591 0.938 16.827", "Ga 4.772 0.938 16.828", "Ga -0.001 3.695 16.821", "Ga 3.182 3.694 16.831", "N 1.592 0.941 18.780", "N 4.771 0.940 18.780", "N -0.001 3.697 18.769", "N 3.182 3.696 18.787", "Ga -0.001 1.863 19.397", "Ga -1.586 4.615 19.403", "Ga 3.182 1.857 19.414", "Ga 1.583 4.615 19.403", "N -0.001 1.868 21.343", "N -1.580 4.616 21.357", "N 3.182 1.859 21.378", "N 1.577 4.616 21.357", "Ga 1.575 0.941 21.983", "Ga 4.789 0.941 21.983", "Ga -0.001 3.688 22.010", "Ga 3.182 3.713 21.947", "N 1.499 0.910 23.924", "N 4.866 0.909 23.923", "N -0.001 3.673 23.999", "N 3.182 3.813 23.892", "Ga -0.001 1.833 24.669", "Ga -1.631 4.621 24.586", "In 3.183 1.926 24.695", "Ga 1.629 4.621 24.587", "N -0.002 1.694 26.643", "N -1.701 4.581 26.682", "N 3.181 1.815 26.968", "N 1.699 4.580 26.681", "Ga 1.488 0.883 27.531", "Ga 4.874 0.882 27.531", "In 0.000 3.524 27.636", "Ga 3.182 3.670 27.489", "N 1.485 0.841 29.448", "N 4.881 0.840 29.447", "N 0.000 3.644 29.728", "N 3.183 3.756 29.427", "Ga 0.000 1.764 30.264", "Ga -1.636 4.587 30.225", "In 3.183 1.811 30.233", "Ga 1.636 4.587 30.225", "N 0.000 1.706 32.172", "N -1.687 4.626 32.149", "N 3.182 1.813 32.368", "N 1.686 4.626 32.148", "Ga 1.563 0.876 32.922", "Ga 4.802 0.875 32.922", "In 0.000 3.658 32.947", "Ga 3.182 3.688 32.916", "N 1.501 0.845 34.847", "N 4.865 0.845 34.847", "N 0.000 3.656 35.077", "N 3.183 3.761 34.843", "Ga 0.000 1.780 35.606", "Ga -1.625 4.593 35.608", "In 3.183 1.819 35.639", "Ga 1.625 4.593 35.608", "N 0.000 1.714 37.537", "N -1.684 4.632 37.538", "N 3.183 1.823 37.771", "N 1.685 4.632 37.538", "Ga 1.559 0.885 38.295", "Ga 4.807 0.885 38.295", "In 0.000 3.659 38.322", "Ga 3.183 3.698 38.297", "N 1.499 0.855 40.229", "N 4.865 0.855 40.229", "N 0.000 3.665 40.461", "N 3.182 3.770 40.230", "Ga 0.000 1.789 40.980", "Ga -1.625 4.603 40.980", "In 3.182 1.827 41.016", "Ga 1.625 4.603 40.980", "N 0.000 1.722 42.916", "N -1.686 4.642 42.916", "N 3.182 1.832 43.164", "N 1.686 4.642 42.916", "Ga 1.553 0.891 43.672", "Ga 4.812 0.891 43.672", "In 0.000 3.669 43.681", "Ga 3.182 3.713 43.672", "N 1.485 0.856 45.614", "N 4.879 0.856 45.614", "N -0.001 3.674 45.820", "N 3.182 3.795 45.614", "Ga -0.001 1.812 46.364", "Ga -1.614 4.605 46.363", "In 3.182 1.836 46.330", "Ga 1.612 4.605 46.363", "Cu 3.181 -0.069 26.114"]}, "notes_on_the_results": {"warnings": ["The clean cell has a built-in field, so its band edges are followed to the boundary, and in r²SCAN its offsets change by 0.05 eV for each Å by which that is placed differently.", "The cell's built-in field acts on any carriers that the dopant frees, so its values depend on the layers' thickness."]}, "run_times": ["r²SCAN relaxation in our DFT code, 31 runs (144 to 145 atoms): 91 to 740 s each on 16 vCPUs (AMD EPYC, Intel Xeon).", "search of the dopant's sites with the learned potential PET-MAD (144 atoms): 341 s on 16 vCPUs (AMD EPYC).", "r²SCAN single point in our DFT code, 15 runs (144 to 145 atoms): 65 to 634 s each on 16 vCPUs (AMD EPYC).", "r²SCAN single point in our DFT code, 7 runs (145 atoms): 342 to 400 s each on 32 vCPUs (AMD EPYC).", "HSE06 single point in our DFT code, 10 runs (144 to 145 atoms): 105 to 313 s each on 32 vCPUs (AMD EPYC).", "r²SCAN relaxation in our DFT code, 4 runs (432 to 433 atoms): 257 to 941 s each on 32 vCPUs (AMD EPYC).", "r²SCAN single point in our DFT code, 4 runs (432 to 433 atoms): 497 to 1,067 s each on 60 vCPUs (Intel Xeon).", "r²SCAN band edges of a bulk crystal in our DFT code, 4 runs (4 to 16 atoms): 6 to 20 s each on 16 vCPUs (AMD EPYC).", "HSE06 band edges of a bulk crystal in our DFT code, 2 runs (4 to 16 atoms): 10 to 43 s each on 16 vCPUs (AMD EPYC)."]}